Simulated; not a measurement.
{"property": "hyperfine couplings of a paramagnetic defect, as ESR and ENDOR would see them", "host": "rock-salt MgO", "formula": "MgO", "defect": "Na on a site of Mg", "symbol": "Na_Mg", "charge": 0, "spin_S": "1/2", "method": "Every coupling is calculated by DFT, and not measured, in the plane-wave PAW program VASP 6.6.1 (a patched build), with the tensors as in Szász, Hornos, Marsman and Gali (Phys. Rev. B 88, 075202). Each is under its method's name: the screened hybrid HSE06; DD-PBE0, an unscreened hybrid with a share of 1/ε∞ = 0.333 of exact exchange (with ε∞ from r²SCAN in our DFT code); the meta-GGA r²SCAN; or the GGA PBEsol. With less exact exchange a trapped carrier tends to spread further. The cell has 160 sites, on r²SCAN's lattice from our DFT code, with the Γ point alone, a cutoff of 405 eV and the PAW files Mg_pv, Na_pv and O. The starting structure and the spin came from an earlier search over sites, shapes and spins, in r²SCAN and HSE06 in our DFT code. HSE06 relaxed it at that spin, aiming at forces under 0.05 eV/Å. Each method was then made self-consistent at that one structure and spin, from HSE06's orbitals. The contact term includes VASP's perturbative term for the core's polarisation at O, which VASP finds with a GGA's potential in every method. It leaves out the frozen core's polarisation at Mg and Na. The calculation is scalar-relativistic, with no spin–orbit coupling, and so has no g shift and no orbital term. It has no vibrations either. Nuclear spins, moments and abundances are from EasySpin's table, after Stone (IAEA INDC(NDS)-0658 and 0650).", "lab_check": "For nuclei other than transition-metal guests' own, the method passed its check against 73 measured couplings of 45 centres: HSE06's median error in a coupling's size was 7%, with 65 within 30%. DD-PBE0's was 7%, r²SCAN's 10% and PBEsol's 19%. HSE06's median error in 16 measured quadrupole couplings' sizes was 8%, and 58 of 71 centres had the point group of their source's model. Signs weren't checked, and many of the measured values were read from abstracts or from others' tables. Another 8 measured centres have no finished calculation. This centre was among the measured ones, and HSE06's error in size was +84% for the coupling of Na that it puts at 20.7 MHz. Its source's model has the point group C4v, so this structure isn't quite the measured one.", "known_error": "In tests in HSE06 on a few centres, the largest coupling of the atom with the most spin changed by up to 7% in a cell twice as large (5 centres, in SiC, AlN, Si₃N₄ and HfO₂), by up to 3% with a higher cutoff and finer grids (9 centres), and by under 1% when relaxed further (10). In the first two of those tests, weaker couplings changed by up to 11% and 6%. All of those were at the Γ point. For five more centres in smaller cells of InGaZnO₄, In₂O₃ and ZnO, three of them at a mean-value point, the higher cutoff and finer grids changed none by over 4%. In narrower gaps the spin reaches further, and the errors are larger: for Se⁺ in Si, in PBEsol, 512 sites on a mesh changed the nearest Si's coupling by about 20%, and a weaker one by over a factor of two. Each PAW file was tested on a few small radicals or free ions, against all-electron X2C in PySCF in the same functional, with the coupling's operator by our own code. Each isotope below has VASP's error in a for the worst test with s-like spin, and for the worst with pure p or d spin, whose a comes from polarisation alone, where there was such a test. Those errors are percentages of the all-electron HSE06 value, and a positive one lies on the side away from zero. With p or d spin, much of r²SCAN's and PBEsol's difference from HSE06 in a is this error in the core's treatment, so b and the atoms' spins compare the functionals more fairly. The field gradients weren't tested in that way. Quadrupole couplings of B, Zn, Ga, Ge and In may be somewhat off. Searching 61 defects again, with three times the random moves, found a lower state at 7 of their 183 stable charges (4%).", "definitions": "Couplings are for H = S·A·I, with the state's whole spin S, and include the sign of the isotope's magnetic moment. The isotropic part a is the contact term. The axial part b is half of the dipolar principal value of largest size, so an axial tensor has a + 2b along its axis and a − b across it. At g = 2, 28.0 MHz splits a line by 1 mT. Vzz is the electric field gradient's principal value of largest size, and η is |Vxx − Vyy|/|Vzz|. In the methods other than HSE06, b and Vzz are from the principal values whose axes lie nearest to HSE06's. An atom's spin is the net spin, in electrons, of all the space that is nearer to it than to any other atom, so a vacancy's is shared among its neighbours. The parts by angular momentum are those within its PAW sphere, which misses much of a diffuse orbital and can take in some of a neighbour's. Places are in Å from the defect's middle. They and the axes are in the Cartesian frame of the primitive cell below. A small v is a vacancy.", "notes": ["DD-PBE0 gathers the spin more tightly, and has a force of 0.5 eV/Å at this structure. In a host that screens so weakly HSE06 can still spread a hole too far."], "structure_in_HSE06": {"in_words": "One Na lies on a 6-fold site of Mg, with 6 O at 2.17 to 2.23 Å.", "atoms_as_element_x_y_z_spin": ["Na 0.00 0.00 0.00 0.00", "O 0.01 0.00 -2.17 0.00", "O -2.21 0.00 0.06 0.02", "O 0.01 -2.21 0.07 0.04", "O 0.01 2.21 0.07 0.04", "O 2.21 0.00 0.07 0.05", "O 0.00 0.00 2.23 0.56", "Mg -2.08 0.00 -2.04 0.00", "Mg 0.01 2.08 -2.04 0.00", "Mg 0.01 -2.09 -2.04 0.00", "Mg 2.09 0.00 -2.04 0.00"]}, "spin_on_all_atoms_by_element": {"HSE06": {"Mg": -0.04, "Na": 0.0, "O": 1.04}, "DD-PBE0": {"Mg": -0.03, "Na": 0.01, "O": 1.02}, "r²SCAN": {"Mg": -0.04, "Na": 0.0, "O": 1.04}, "PBEsol": {"Mg": -0.02, "Na": 0.0, "O": 1.02}}, "isotopes": {"²³Na": {"I": "3/2", "γ/2π_MHz/T": 11.269, "Q_barn": 0.104, "natural_abundance_percent": 100.0, "tests_on_radicals": {"with s-like spin": {"all_electron_a_in_HSE06_MHz": 877, "VASP's_error_percent": {"HSE06": -3, "r²SCAN": -13, "PBEsol": -3}}}}, "¹⁷O": {"I": "5/2", "γ/2π_MHz/T": -5.774, "Q_barn": -0.0256, "natural_abundance_percent": 0.038, "tests_on_radicals": {"with s-like spin": {"all_electron_a_in_HSE06_MHz": -275, "VASP's_error_percent": {"HSE06": 3, "r²SCAN": 15, "PBEsol": 6}}, "with pure p spin": {"all_electron_a_in_HSE06_MHz": -58.8, "VASP's_error_percent": {"HSE06": 5, "r²SCAN": 69, "PBEsol": 19}}, "VASP's_error_in_b_in_HSE06_percent": 2}}, "²⁵Mg": {"I": "5/2", "γ/2π_MHz/T": -2.608, "Q_barn": 0.199, "natural_abundance_percent": 10.0, "tests_on_radicals": {"with s-like spin": {"all_electron_a_in_HSE06_MHz": -177, "VASP's_error_percent": {"HSE06": 0, "r²SCAN": -6, "PBEsol": 0}}, "VASP's_error_in_b_in_HSE06_percent": 1}}}, "about_the_shells": "No symmetry was imposed on the runs. The approximate point group has those of the crystal's operations that keep the nearby atoms within 0.07 Å (0.2 Å in a flexible network, if its bonds match), and the main spins and their couplings within 15%, in HSE06 or on a mesh if one was run. Spins and tensors are averaged over it, since the supercell and its k-point often have less symmetry than the defect. Where they split like nuclei by more than that, the group found is too low. A shell is the nuclei of one element that lie about as far from the defect's middle and whose principal values match within about 5% of the largest, by symmetry or by chance. Its values are their mean, and its place, neighbours and axis are those of one of them. Only the defect's own atoms, those with the most spin and the most strongly coupled are given, and none that lies nearly as close to the defect's image in the next cell. The values are for one frozen structure, whose spin can be gathered on fewer atoms than ESR finds. A real centre that hops or tunnels between like distortions shows their average, and one on another of the host's sites may differ.", "approximate_point_group": "Cs", "shells": [{"nucleus": "²³Na", "count": 1, "role": "the defect's own", "place_Å": "0.00 0.00 0.00", "from_the_nearest_atom_with_the_most_spin_Å": 2.23, "neighbours": "6 O at 2.17 to 2.23 Å", "spin_on_each_atom": {"HSE06": 0.002, "DD-PBE0": 0.005, "r²SCAN": 0.002, "PBEsol": 0.002}, "spin_in_its_sphere_in_HSE06": {"s": -0.002, "p": 0.001}, "isotropic_a_MHz": {"HSE06": -17.3, "DD-PBE0": -17.3, "r²SCAN": -8.63, "PBEsol": -5.64}, "axial_b_MHz": {"HSE06": 3.44, "DD-PBE0": 4.73, "r²SCAN": 2.24, "PBEsol": 1.94}, "principal_values_in_HSE06_MHz": [-20.7, -20.7, -10.4], "axis_of_b_in_HSE06": "-0.06 0.00 1.00", "quadrupole_coupling_eQVzz/h_MHz": {"HSE06": 2.21, "DD-PBE0": 3.34, "r²SCAN": 0.88, "PBEsol": 0.54}, "η_in_HSE06": 0.03}, {"nucleus": "¹⁷O", "count": 1, "role": "the one with the most spin in HSE06", "place_Å": "0.00 0.00 2.23", "neighbours": "5 Mg at 2.13 to 2.17 Å and 1 Na at 2.23 Å", "spin_on_each_atom": {"HSE06": 0.559, "DD-PBE0": 0.719, "r²SCAN": 0.312, "PBEsol": 0.246}, "spin_in_its_sphere_in_HSE06": {"s": 0.008, "p": 0.461}, "isotropic_a_MHz": {"HSE06": -30.5, "DD-PBE0": -39.4, "r²SCAN": -34.1, "PBEsol": -7.76}, "core's_part_of_a_in_HSE06_MHz": 72.3, "axial_b_MHz": {"HSE06": -85.3, "DD-PBE0": -109, "r²SCAN": -47.2, "PBEsol": -35.8}, "principal_values_in_HSE06_MHz": [-201, 55.0, 54.5], "axis_of_b_in_HSE06": "-0.13 0.00 0.99", "quadrupole_coupling_eQVzz/h_MHz": {"HSE06": -10.7, "DD-PBE0": -14.0, "r²SCAN": -5.17, "PBEsol": -3.66}, "η_in_HSE06": 0.0}, {"nucleus": "¹⁷O", "count": 1, "place_Å": "-2.07 0.00 4.24", "from_the_nearest_atom_with_the_most_spin_Å": 2.88, "neighbours": "6 Mg at 2.09 to 2.14 Å", "spin_on_each_atom": {"HSE06": 0.061, "DD-PBE0": 0.052, "r²SCAN": 0.049, "PBEsol": 0.044}, "spin_in_its_sphere_in_HSE06": {"s": 0.001, "p": 0.054}, "isotropic_a_MHz": {"HSE06": -3.94, "DD-PBE0": -4.61, "r²SCAN": -5.32, "PBEsol": -1.36}, "core's_part_of_a_in_HSE06_MHz": 8.72, "axial_b_MHz": {"HSE06": -10.4, "DD-PBE0": -9.26, "r²SCAN": -8.0, "PBEsol": -6.93}, "principal_values_in_HSE06_MHz": [-24.7, 6.49, 6.44], "axis_of_b_in_HSE06": "-0.61 0.00 0.79", "quadrupole_coupling_eQVzz/h_MHz": {"HSE06": -1.28, "DD-PBE0": -1.24, "r²SCAN": -0.84, "PBEsol": -0.72}, "η_in_HSE06": 0.26}, {"nucleus": "¹⁷O", "count": 1, "place_Å": "2.21 0.00 0.07", "from_the_nearest_atom_with_the_most_spin_Å": 3.09, "neighbours": "5 Mg at 2.02 to 2.12 Å and 1 Na at 2.21 Å", "spin_on_each_atom": {"HSE06": 0.051, "DD-PBE0": 0.037, "r²SCAN": 0.049, "PBEsol": 0.045}, "spin_in_its_sphere_in_HSE06": {"s": 0.001, "p": 0.045}, "isotropic_a_MHz": {"HSE06": -3.25, "DD-PBE0": -3.28, "r²SCAN": -5.01, "PBEsol": -1.19}, "core's_part_of_a_in_HSE06_MHz": 7.1, "axial_b_MHz": {"HSE06": -8.5, "DD-PBE0": -6.48, "r²SCAN": -7.81, "PBEsol": -6.83}, "principal_values_in_HSE06_MHz": [-20.2, 5.28, 5.21], "axis_of_b_in_HSE06": "-0.66 0.00 0.75", "quadrupole_coupling_eQVzz/h_MHz": {"HSE06": -1.4, "DD-PBE0": -1.18, "r²SCAN": -1.43, "PBEsol": -1.33}, "η_in_HSE06": 0.99}, {"nucleus": "¹⁷O", "count": 2, "place_Å": "0.01 2.08 4.24", "from_the_nearest_atom_with_the_most_spin_Å": 2.9, "neighbours": "6 Mg at 2.09 to 2.13 Å", "spin_on_each_atom": {"HSE06": 0.043, "DD-PBE0": 0.036, "r²SCAN": 0.037, "PBEsol": 0.035}, "spin_in_its_sphere_in_HSE06": {"s": 0.001, "p": 0.038}, "isotropic_a_MHz": {"HSE06": -2.37, "DD-PBE0": -2.74, "r²SCAN": -3.86, "PBEsol": -0.88}, "core's_part_of_a_in_HSE06_MHz": 6.18, "axial_b_MHz": {"HSE06": -7.47, "DD-PBE0": -6.53, "r²SCAN": -6.23, "PBEsol": -5.5}, "principal_values_in_HSE06_MHz": [-17.3, 5.12, 5.08], "axis_of_b_in_HSE06": "-0.06 0.59 0.80", "quadrupole_coupling_eQVzz/h_MHz": {"HSE06": -0.91, "DD-PBE0": -0.89, "r²SCAN": -0.66, "PBEsol": -0.59}, "η_in_HSE06": 0.36}, {"nucleus": "¹⁷O", "count": 2, "place_Å": "0.01 -2.21 0.07", "from_the_nearest_atom_with_the_most_spin_Å": 3.09, "neighbours": "5 Mg at 2.02 to 2.12 Å and 1 Na at 2.21 Å", "spin_on_each_atom": {"HSE06": 0.039, "DD-PBE0": 0.028, "r²SCAN": 0.041, "PBEsol": 0.039}, "spin_in_its_sphere_in_HSE06": {"s": 0.001, "p": 0.034}, "isotropic_a_MHz": {"HSE06": -2.29, "DD-PBE0": -2.26, "r²SCAN": -4.1, "PBEsol": -0.99}, "core's_part_of_a_in_HSE06_MHz": 5.41, "axial_b_MHz": {"HSE06": -6.54, "DD-PBE0": -4.9, "r²SCAN": -6.56, "PBEsol": -5.83}, "principal_values_in_HSE06_MHz": [-15.4, 4.26, 4.24], "axis_of_b_in_HSE06": "-0.09 0.63 0.78", "quadrupole_coupling_eQVzz/h_MHz": {"HSE06": 1.36, "DD-PBE0": 1.23, "r²SCAN": 1.53, "PBEsol": 1.47}, "η_in_HSE06": 0.8}, {"nucleus": "¹⁷O", "count": 1, "place_Å": "2.10 0.00 4.25", "from_the_nearest_atom_with_the_most_spin_Å": 2.92, "neighbours": "6 Mg at 2.08 to 2.12 Å", "spin_on_each_atom": {"HSE06": 0.026, "DD-PBE0": 0.023, "r²SCAN": 0.025, "PBEsol": 0.024}, "spin_in_its_sphere_in_HSE06": {"p": 0.024}, "isotropic_a_MHz": {"HSE06": -1.0, "DD-PBE0": -1.29, "r²SCAN": -2.26, "PBEsol": -0.51}, "core's_part_of_a_in_HSE06_MHz": 3.81, "axial_b_MHz": {"HSE06": -4.72, "DD-PBE0": -4.26, "r²SCAN": -4.2, "PBEsol": -3.74}, "principal_values_in_HSE06_MHz": [-10.4, 3.74, 3.69], "axis_of_b_in_HSE06": "0.55 0.00 0.84", "quadrupole_coupling_eQVzz/h_MHz": {"HSE06": -0.55, "DD-PBE0": -0.58, "r²SCAN": -0.48, "PBEsol": -0.47}, "η_in_HSE06": 0.47}, {"nucleus": "²⁵Mg", "count": 1, "place_Å": "0.02 -0.01 4.36", "from_the_nearest_atom_with_the_most_spin_Å": 2.13, "neighbours": "6 O at 2.02 to 2.13 Å", "spin_on_each_atom": {"HSE06": 0.002, "DD-PBE0": 0.004, "r²SCAN": 0.002, "PBEsol": 0.003}, "spin_in_its_sphere_in_HSE06": {"s": -0.003, "d": 0.002}, "isotropic_a_MHz": {"HSE06": 7.07, "DD-PBE0": 7.9, "r²SCAN": 3.12, "PBEsol": 2.01}, "axial_b_MHz": {"HSE06": -0.66, "DD-PBE0": -0.91, "r²SCAN": -0.42, "PBEsol": -0.36}, "principal_values_in_HSE06_MHz": [7.73, 7.73, 5.75], "axis_of_b_in_HSE06": "-0.06 0.00 1.00", "quadrupole_coupling_eQVzz/h_MHz": {"HSE06": 2.46, "DD-PBE0": 4.47, "r²SCAN": -0.12, "PBEsol": -0.69}, "η_in_HSE06": 0.04}], "agreement_between_methods": {"about": "Each is against HSE06. The overlap is 1 − Σ|s − s′|/Σ(|s| + |s′|) over all atoms, and is 1 where their spins are the same. The counts and the mean are over the shells above that have a principal value of 5 MHz or more in HSE06, and the mean is of the changes' sizes, in the principal value whose axis lies nearest to that of HSE06's largest.", "DD-PBE0": {"overlap_of_the_atoms'_spins": 0.84, "shells_with_the_same_sign_of_a": "8 of 8", "same_strongest_shell": true, "mean_change_in_the_largest_principal_value_percent": 14}, "r²SCAN": {"overlap_of_the_atoms'_spins": 0.74, "shells_with_the_same_sign_of_a": "8 of 8", "same_strongest_shell": true, "mean_change_in_the_largest_principal_value_percent": 22}, "PBEsol": {"overlap_of_the_atoms'_spins": 0.67, "shells_with_the_same_sign_of_a": "8 of 8", "same_strongest_shell": true, "mean_change_in_the_largest_principal_value_percent": 41}}, "host_crystal": {"space_group": "Fm-3m", "primitive_cell_Å": ["2.1019 -2.1019 0.0000", "-2.1019 0.0000 -2.1019", "2.1019 2.1019 0.0000"], "supercell_matrix": [[1, 4, 5], [-1, -2, 3], [3, -2, -1]], "nearest_image_Å": 12.6}, "run_times": ["a rough start in PBEsol or PBEsol+U, an HSE06 relaxation, and the couplings in HSE06 and then in the three other methods, in VASP (160 atoms): 6,061 s on 16 vCPUs (Intel Xeon)."]}